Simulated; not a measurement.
{"formula": "K2BeF4", "space_group": "Pnma", "property": "dielectric response", "method": {"name": "r²SCAN perturbation theory, at 0 K", "program": "dft", "known_error": "In our tests against measurements, in r²SCAN, electronic permittivities of main-group and closed-shell compounds were typically 4% too high (65 crystals), and static ones under 20 were 4% off (85, mostly measured at room temperature)."}, "notes": ["The indices and the reflectance, at normal incidence, hold well below the gap and above the vibrations, and the polarisability is by Clausius and Mossotti's relation. A single permittivity is a mean over directions, and the single index and the reflectance follow from the mean electronic permittivity. The principal indices are listed lowest first, and the birefringence is their spread.", "Tensors have x along a and y in the plane of a and b, and a Born tensor is that of the atom at its site's listed position, with a row for each direction of the field. An element's sites are numbered in the structure's order.", "The listed frequencies are harmonic, at Γ and transverse, with each degenerate set given once. Stability away from Γ wasn't calculated.", "The remaining notes are on the crystal's structure and ground state.", "The gap of a halide in r²SCAN is typically 25 to 35% too narrow, by our tests."], "caution": "The crystal's structure or ground state is in some doubt; see the notes after the results.", "structure": {"cell": {"a": 7.286, "b": 5.614, "c": 9.802}, "sites": [["K", "4c", 0.0143, 0.25, 0.1906], ["K", "4c", 0.3424, 0.25, 0.9075], ["Be", "4c", 0.2656, 0.25, 0.5799], ["F", "4c", 0.1919, 0.25, 0.4307], ["F", "4c", 0.4772, 0.25, 0.5856], ["F", "8d", 0.1893, 0.0252, 0.6517]], "relaxed_in": "r²SCAN", "starting_structure": "a measured one from the Crystallography Open Database"}, "values": {"static_permittivity": 6.68, "electronic_permittivity": 1.93, "ionic_permittivity": 4.75, "refractive_index": 1.39, "principal_refractive_indices": [1.385, 1.386, 1.391], "birefringence": 0.007, "reflectance_below_the_gap": 0.026, "electronic_polarisability_Å3_per_formula_unit": 5.64, "static_permittivity_tensor": [[5.04, 0, 0], [0, 7.85, 0], [0, 0, 7.15]], "electronic_permittivity_tensor": [[1.94, 0, 0], [0, 1.92, 0], [0, 0, 1.92]], "born_charges_e": [{"site": "K1", "mean": 1.17, "tensor": [[1.19, 0, 0], [0, 1.13, 0], [-0.01, 0, 1.18]]}, {"site": "K2", "mean": 1.18, "tensor": [[1.21, 0, 0.01], [0, 1.17, 0], [0.01, 0, 1.15]]}, {"site": "Be", "mean": 1.72, "tensor": [[1.74, 0, 0.01], [0, 1.72, 0], [0.01, 0, 1.69]]}, {"site": "F1", "mean": -1.02, "tensor": [[-0.93, 0, -0.12], [0, -0.89, 0], [-0.12, 0, -1.24]]}, {"site": "F2", "mean": -1.01, "tensor": [[-1.31, 0, 0.01], [0, -0.84, 0], [0.01, 0, -0.87]]}, {"site": "F3", "mean": -1.02, "tensor": [[-0.95, -0.1, 0.06], [-0.11, -1.15, 0.17], [0.06, 0.17, -0.95]]}], "infrared_active_frequencies_cm-1": [62, 72, 91, 97, 100, 125, 126, 126, 136, 144, 153, 155, 169, 179, 193, 197, 256, 262, 278, 381, 382, 383, 392, 395, 562, 564, 809, 819, 833, 848, 873], "permittivity_that_each_adds": [0.63, 0.18, 0.05, 0.24, 0.91, 0.46, 0.03, 0.12, 0.08, 0.05, 0.2, 0.52, 0.2, 0.29, 0.41, 0.02, 0.0, 0.0, 0.0, 0.0, 0.0, 0.01, 0.01, 0.0, 0.0, 0.0, 0.11, 0.11, 0.11, 0.0, 0.0], "other_optical_frequencies_cm-1": [47, 55, 59, 64, 75, 77, 89, 90, 98, 104, 105, 106, 106, 111, 114, 121, 125, 128, 130, 135, 141, 145, 146, 159, 159, 161, 174, 183, 196, 252, 261, 262, 268, 271, 381, 381, 382, 387, 388, 394, 400, 564, 565, 804, 818, 820, 820, 824, 854, 876], "highest_polar_longitudinal_frequency_cm-1": 907}, "ground_state": {"method": "r²SCAN", "program": "dft", "energy_above_hull_meV_per_atom": 0, "magnetic_order": "none"}, "notes_on_the_results": {"notes": ["Of the 4.75 that the ions add to the mean permittivity, 0.91 comes from the vibration at 100 cm⁻¹ (kinetic energy 73% K and 25% F), 0.63 from that at 62 cm⁻¹ (94% F) and 0.52 from that at 155 cm⁻¹ (55% K and 44% F). The polar vibrations' mean frequency, weighted by what each adds and taken over inverse squares, is 105 cm⁻¹.", "The lowest optical vibration's kinetic energy is 73% F and 24% K, and the highest one's 83% Be and 17% F.", "The structure's symmetry forbids piezoelectricity.", "The remaining notes are on the crystal's structure and ground state.", "Learned potentials relaxed some other structures of this formula and put them higher, and DFT didn't calculate them, so one may still be lower."]}, "run_times": {"this_property": ["r²SCAN DFPT Γ-point phonons, permittivity and Born charges with their ground state (28 atoms, 24 k-points, further k-points of its own for the field's response): 45 s on 16 vCPUs (Intel Xeon)."]}}